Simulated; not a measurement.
{"material": "TiSb on β-Ga₂O₃(001)", "family": "contacts to zinc oxide and gallium oxide", "design": {"semiconductor": "beta-Ga2O3", "face": "(001)", "contact": "TiSb"}, "name": "TiSb on β-Ga₂O₃(001)", "semiconductor": "beta-Ga2O3", "semiconductor_face": "(001)", "contact": "TiSb", "contact_structure": "relaxed from COD 1531830", "contact_space_group": "P6_3/mmc", "spin": "none, so any magnetic order is left out", "terminating_element": null, "segregated_element": null, "method": "Periodic cells of alternating semiconductor and contact, each with two interfaces and its own orientation of the contact, which takes the strain. The learned potential PET-MAD chose each cell's endings and arrangement. The DFT code then relaxed all but the semiconductor's middle in r²SCAN (PAW, 480 eV). A barrier joins r²SCAN's Fermi level to the bulk's HSE06 band edges through the electrostatic potential in that middle. It and the interface energy are means of the cell's two interfaces. The interface energy is against the bulk semiconductor and the strained contact, whose strain energy is the learned potential's, at the chemical potentials given, which are in the middle of any range that is left free, and against the pure element for any added atoms. That with no reservoir has each cell at the potentials that favour it least, of those that the two crystals allow. A relaxation has settled once its forces are under 0.12 eV/Å and the next step promises under 0.03 eV, or once they are under 0.35 eV/Å and two steps have gained under 0.03 eV.", "check_against_measurements": {"summary": "This method failed its comparison with measurements on such contacts. Against published electron barriers of 28 contacts on ZnO and β-Ga₂O₃, it was 0.57 eV off (root mean square), and 0.28 eV too low on average. The difference between two contacts was 0.75 eV off, which is worse than the 0.25 eV of predicting none, as it makes barriers vary with the metal far more than measured ones do. Compounds and interface energies are unchecked. That comparison came before the search was made to favour stoichiometric faces, and a rerun of most of its cases was still worse than predicting none. The calculated gaps of ZnO and β-Ga₂O₃ are only 2.50 and 4.19 eV, against a measured 3.35 (as quoted in Allen's thesis, University of Canterbury, 2008) and 4.88 (as quoted by Mock et al., Physical Review B 96, 245205, 2017), so hole barriers are probably too low. So these values are this method's, and aren't known to be a real contact's.", "properties": {}}, "notes": ["every interface is clean and at 0 K; the search lets the outer 3 to 4 Å of each crystal mix, which for a reactive metal can take up most or all of the contact, as that may be only 11 Å thick", "the search is short and can miss the lowest arrangement, and the barriers have no image lowering or band bending", "the k-mesh is shifted to leave out the zone's centre, so states at a band's very edge aren't sampled; a negative barrier means that the Fermi level lies in the band, and its size is rough", "in choosing the cells, any more or less O than a stoichiometric face has was priced at whichever end of the semiconductor's range of chemical potentials favours it least"], "caution": "Some of these results are doubtful; see the notes after them.", "electron_barrier_eV": -0.03, "hole_barrier_eV": 4.21, "hse06_band_gap_eV": 4.19, "interface_energy_J_per_m2": -1.95, "interface_energy_with_no_reservoir_J_per_m2": 0.22, "values_are": "means over the cells", "cells_without_a_result": 0, "barrier_standard_error_eV": 0.14, "barrier_standard_error_is": "from the 0.27 eV by which such a contact's cells usually scatter", "chemical_potentials_against_the_elements_eV": {"Ga": -2.61, "O": -1.74, "Ti": -0.58, "Sb": -0.58}, "cells": [{"contact_face": "(10-10)", "contact_strains_percent": [0.7, -1.7], "area_angstrom2": 74.5, "formula": "Ga63O104Sb24Ti32", "electron_barrier_eV": -0.07, "hole_barrier_eV": 4.26, "interface_energy_J_per_m2": -1.77, "rough_electron_barriers_at_the_semiconductors_upper_and_lower_faces_from_the_field_in_its_middle_eV": [-0.13, -0.02], "k_mesh": [4, 2, 1], "largest_force_eV_per_angstrom": 0.086, "relaxation_settled": true, "thickest_mixed_layer_angstrom": 0.7, "contact_atoms": 56, "contact_atoms_over_3.6_angstrom_from_the_semiconductors": 32, "structure_from_the_learned_potential": {"lattice_angstrom": [[-6.077, 0.0, 0.0], [0.0, -12.256, 0.0], [0.057, -1.844, 39.855]], "species": ["Sb", "Sb", "Sb", "Sb", "Sb", "Sb", "Ti", "Ti", "O", "Ti", "Ti", "Ti", "O", "Ti", "Ti", "O", "O", "O", "O", "O", "O", "Ga", "O", "Ga", "Ga", "O", "O", "Ga", "Ga", "Ga", "Ga", "O", "O", "O", "O", "O", "O", "O", "O", "Ga", "Ga", "Ga", "Ga", "O", "O", "O", "O", "Ga", "Ga", "Ga", "Ga", "O", "O", "O", "O", "O", "O", "O", "O", "Ga", "Ga", "Ga", "Ga", "O", "O", "O", "O", "Ga", "Ga", "Ga", "Ga", "O", "O", "O", "O", "O", "O", "O", "O", "Ga", "Ga", "Ga", "Ga", "O", "O", "O", "O", "Ga", "Ga", "Ga", "Ga", "O", "O", "O", "O", "O", "O", "O", "O", "Ga", "Ga", "Ga", "Ga", "O", "O", "O", "O", "Ga", "Ga", "Ga", "Ga", "O", "O", "O", "O", "O", "O", "O", "O", "Ga", "Ga", "Ga", "Ga", "O", "O", "O", "O", "Ga", "Ga", "Ga", "Ga", "O", "O", "O", "O", "O", "O", "O", "O", "Ga", "Ga", "Ga", "Ga", "O", "O", "O", "O", "Ga", "Ga", "Ga", "Ga", "O", "O", "O", "O", "O", "O", "O", "O", "Ga", "Ga", "Ga", "Ga", "O", "O", "O", "O", "Ga", "Ga", "Ga", "Ga", "O", "O", "O", "O", "O", "O", "O", "O", "Ti", "Ti", "Ti", "Ti", "O", "Ti", "Ti", "Ti", "Sb", "Sb", "Sb", "Sb", "Sb", "Sb", "Ti", "Ti", "Ti", "Ti", "Ti", "Ti", "Sb", "Sb", "Sb", "Sb", "Sb", "Sb", "Ti", "Ti", "Ti", "Ti", "Ti", "Ti", "Sb", "Sb", "Sb", "Sb", "Sb", "Sb", "Ti", "Ti", "Ti", "Ti", "Ti", "Ti"], "cartesian_positions_angstrom": [[-3.297, -5.7, -15.277], [-3.08, -1.484, -15.053], [-3.129, -9.782, -14.839], [-6.049, -11.633, -13.96], [0.078, -3.69, -13.811], [-0.037, -8.16, -13.537], [-2.806, -3.793, -13.296], [-3.057, -7.486, -13.077], [-3.026, -11.779, -12.556], [-1.57, -0.99, -12.486], [-4.465, -0.975, -12.448], [-0.684, -5.828, -12.319], [-2.494, -5.539, -12.338], [-1.558, -10.501, -11.915], [-4.497, -10.474, -11.898], [-3.02, -2.351, -11.807], [-6.051, -1.882, -11.647], [-6.069, -10.219, -10.752], [-4.52, -12.252, -10.69], [-1.531, -12.263, -10.697], [-0.033, -5.962, -10.604], [-3.039, -8.144, -10.434], [-3.021, -10.085, -10.389], [-6.059, -2.812, -10.086], [-3.03, -2.855, -10.017], [-4.55, -3.89, -9.972], [-1.5, -3.864, -9.94], [-6.071, -11.856, -9.572], [-3.025, -11.816, -9.48], [-4.654, -5.688, -9.336], [-1.439, -5.664, -9.264], [-4.401, -7.516, -8.946], [-1.676, -7.513, -8.918], [-3.036, -1.48, -8.806], [-6.067, -1.483, -8.793], [-3.05, -5.389, -8.196], [-4.566, -11.637, -8.182], [-1.499, -11.641, -8.179], [-6.064, -5.522, -8.006], [-3.044, -7.477, -7.458], [-4.562, -1.257, -7.408], [-1.507, -1.264, -7.408], [-6.085, -7.504, -7.428], [-0.001, -9.38, -7.313], [-3.039, -9.388, -7.278], [-4.562, -3.182, -7.158], [-1.511, -3.19, -7.154], [-4.558, -10.314, -6.835], [-1.52, -10.315, -6.835], [-3.04, -4.138, -6.777], [0.006, -4.12, -6.725], [-4.556, -7.132, -6.313], [-3.034, -0.909, -6.277], [-1.528, -7.12, -6.307], [0.002, -0.902, -6.266], [-4.562, -10.753, -5.072], [-3.04, -4.661, -5.051], [-1.516, -10.753, -5.072], [0.001, -4.672, -5.022], [-4.557, -7.505, -4.484], [-3.038, -1.377, -4.484], [-1.519, -7.505, -4.484], [0.0, -1.377, -4.484], [-4.557, -2.371, -4.196], [-3.038, -8.498, -4.196], [-1.519, -2.371, -4.196], [0.0, -8.498, -4.196], [-4.557, -4.28, -3.866], [-3.038, -10.408, -3.866], [-1.519, -4.28, -3.866], [0.0, -10.408, -3.866], [-4.557, -6.171, -3.178], [-3.038, -0.043, -3.178], [-1.519, -6.171, -3.178], [0.0, -0.043, -3.178], [-4.557, -10.242, -2.462], [-3.038, -4.115, -2.462], [-1.519, -10.242, -2.462], [0.0, -4.115, -2.462], [-4.557, -12.133, -1.775], [-3.038, -6.005, -1.775], [-1.519, -12.133, -1.775], [0.0, -6.005, -1.775], [-4.557, -1.787, -1.445], [-3.038, -7.915, -1.445], [-1.519, -1.787, -1.445], [0.0, -7.915, -1.445], [-4.557, -8.908, -1.156], [-3.038, -2.78, -1.156], [-1.519, -8.908, -1.156], [0.0, -2.78, -1.156], [-4.557, -5.652, -0.616], [-3.038, -11.78, -0.616], [-1.519, -5.652, -0.616], [0.0, -11.78, -0.616], [-4.557, -9.376, 0.616], [-3.038, -3.248, 0.616], [-1.519, -9.376, 0.616], [0.0, -3.248, 0.616], [-4.557, -6.119, 1.156], [-3.038, -12.247, 1.156], [-1.519, -6.119, 1.156], [0.0, -12.247, 1.156], [-4.557, -0.985, 1.445], [-3.038, -7.113, 1.445], [-1.519, -0.985, 1.445], [0.0, -7.113, 1.445], [-4.557, -2.894, 1.775], [-3.038, -9.022, 1.775], [-1.519, -2.894, 1.775], [0.0, -9.022, 1.775], [-4.557, -4.785, 2.462], [-3.038, -10.913, 2.462], [-1.519, -4.785, 2.462], [0.0, -10.913, 2.462], [-4.557, -8.857, 3.178], [-3.038, -2.729, 3.178], [-1.519, -8.857, 3.178], [0.0, -2.729, 3.178], [-4.557, -10.747, 3.866], [-3.038, -4.619, 3.866], [-1.519, -10.747, 3.866], [0.0, -4.619, 3.866], [-4.557, -0.401, 4.196], [-3.038, -6.529, 4.196], [-1.519, -0.401, 4.196], [0.0, -6.529, 4.196], [-4.557, -7.522, 4.484], [-3.038, -1.394, 4.484], [-1.519, -7.522, 4.484], [0.0, -1.394, 4.484], [-4.558, -4.238, 5.065], [-3.037, -10.394, 5.053], [-1.518, -4.238, 5.064], [-0.0, -10.398, 5.048], [-4.552, -7.959, 6.26], [-3.038, -1.86, 6.316], [-1.526, -7.959, 6.259], [0.0, -1.866, 6.311], [-3.036, -10.892, 6.787], [-6.075, -10.893, 6.785], [-1.516, -4.669, 6.827], [-4.556, -4.671, 6.829], [-1.518, -11.874, 7.193], [-4.554, -11.875, 7.179], [-3.036, -5.649, 7.199], [-6.075, -5.657, 7.201], [-6.077, -7.592, 7.346], [-3.038, -7.575, 7.358], [-4.557, -1.53, 7.456], [-1.519, -1.532, 7.456], [-6.078, -9.498, 8.03], [-3.037, -9.519, 8.079], [-1.526, -3.387, 8.242], [-4.548, -3.388, 8.248], [-4.542, -7.425, 8.764], [-1.53, -7.426, 8.759], [-6.072, -1.364, 8.952], [-3.039, -1.332, 8.999], [-4.558, -9.312, 9.385], [-1.518, -9.313, 9.386], [-3.037, -3.215, 9.663], [-6.068, -3.204, 9.664], [-1.484, -11.169, 9.877], [-4.607, -11.171, 9.838], [-6.07, -5.113, 10.035], [-3.032, -5.156, 10.076], [-3.05, -12.096, 10.09], [-1.493, -6.138, 10.063], [-4.57, -6.14, 10.074], [-6.079, -12.208, 10.125], [0.001, -8.904, 10.501], [-3.039, -8.964, 10.638], [-4.548, -3.001, 10.929], [-1.516, -2.984, 10.902], [-1.394, -7.033, 11.723], [-4.66, -7.028, 11.74], [-3.071, -11.875, 11.923], [-6.087, -0.233, 11.959], [-3.023, -7.861, 12.141], [0.011, -8.28, 12.248], [-4.551, -3.358, 12.8], [-1.533, -3.352, 12.76], [-6.078, -10.06, 12.821], [-1.524, -11.297, 12.973], [-4.579, -11.305, 13.04], [-6.097, -1.262, 13.604], [-2.997, -5.442, 14.054], [-3.011, -1.389, 14.164], [-3.03, -9.363, 14.308], [-6.158, -7.525, 15.187], [-6.123, -3.498, 15.272], [-6.158, -11.552, 15.556], [-1.527, -9.447, 16.677], [-1.54, -1.484, 16.644], [-1.535, -5.481, 16.527], [-4.598, -9.477, 16.568], [-4.568, -1.429, 16.484], [-4.559, -5.518, 16.317], [-3.121, -7.435, 17.777], [-3.094, -11.596, 17.695], [-3.158, -3.498, 17.728], [-6.032, -9.525, 18.969], [-5.99, -1.394, 18.915], [-5.985, -5.479, 18.847], [-1.533, -11.599, 19.982], [-1.506, -3.444, 19.944], [-1.514, -7.478, 20.045], [-4.532, -11.552, 20.178], [-4.574, -3.468, 20.236], [-4.562, -7.494, 20.234], [-2.952, -9.544, 21.364], [-2.981, -1.387, 21.225], [-2.94, -5.455, 21.319], [-6.168, -11.546, 22.412], [-6.219, -3.394, 22.469], [-6.119, -7.554, 22.524], [-1.552, -1.256, 23.658], [-1.52, -5.522, 23.807], [-1.509, -9.589, 23.87], [-4.55, -1.326, 23.517], [-4.579, -5.344, 23.56], [-4.596, -9.703, 23.689]]}, "structure_relaxed_in_r2scan": {"lattice_angstrom": [[-6.077, 0.0, 0.0], [0.0, -12.256, 0.0], [0.039, -2.022, 39.888]], "species": ["Sb", "Sb", "Sb", "Sb", "Sb", "Sb", "Ti", "Ti", "O", "Ti", "Ti", "Ti", "O", "Ti", "Ti", "O", "O", "O", "O", "O", "O", "Ga", "O", "Ga", "Ga", "O", "O", "Ga", "Ga", "Ga", "Ga", "O", "O", "O", "O", "O", "O", "O", "O", "Ga", "Ga", "Ga", "Ga", "O", "O", "O", "O", "Ga", "Ga", "Ga", "Ga", "O", "O", "O", "O", "O", "O", "O", "O", "Ga", "Ga", "Ga", "Ga", "O", "O", "O", "O", "Ga", "Ga", "Ga", "Ga", "O", "O", "O", "O", "O", "O", "O", "O", "Ga", "Ga", "Ga", "Ga", "O", "O", "O", "O", "Ga", "Ga", "Ga", "Ga", "O", "O", "O", "O", "O", "O", "O", "O", "Ga", "Ga", "Ga", "Ga", "O", "O", "O", "O", "Ga", "Ga", "Ga", "Ga", "O", "O", "O", "O", "O", "O", "O", "O", "Ga", "Ga", "Ga", "Ga", "O", "O", "O", "O", "Ga", "Ga", "Ga", "Ga", "O", "O", "O", "O", "O", "O", "O", "O", "Ga", "Ga", "Ga", "Ga", "O", "O", "O", "O", "Ga", "Ga", "Ga", "Ga", "O", "O", "O", "O", "O", "O", "O", "O", "Ga", "Ga", "Ga", "Ga", "O", "O", "O", "O", "Ga", "Ga", "Ga", "Ga", "O", "O", "O", "O", "O", "O", "O", "O", "Ti", "Ti", "Ti", "Ti", "O", "Ti", "Ti", "Ti", "Sb", "Sb", "Sb", "Sb", "Sb", "Sb", "Ti", "Ti", "Ti", "Ti", "Ti", "Ti", "Sb", "Sb", "Sb", "Sb", "Sb", "Sb", "Ti", "Ti", "Ti", "Ti", "Ti", "Ti", "Sb", "Sb", "Sb", "Sb", "Sb", "Sb", "Ti", "Ti", "Ti", "Ti", "Ti", "Ti"], "cartesian_positions_angstrom": [[-3.186, -5.581, -15.397], [-3.038, -1.422, -15.1], [-3.059, -9.653, -14.85], [-6.086, -11.591, -14.052], [0.043, -3.574, -13.924], [0.005, -7.943, -13.636], [-2.75, -3.737, -13.378], [-3.078, -7.29, -13.172], [-3.029, -11.778, -12.574], [-1.54, -0.96, -12.48], [-4.508, -0.93, -12.471], [-0.642, -5.69, -12.332], [-2.469, -5.398, -12.408], [-1.533, -10.579, -11.918], [-4.533, -10.561, -11.931], [-3.032, -2.303, -11.846], [-6.056, -1.832, -11.609], [-6.071, -10.252, -10.779], [-4.498, -12.258, -10.645], [-1.563, -12.269, -10.639], [-0.064, -5.945, -10.606], [-3.133, -8.139, -10.538], [-3.034, -10.066, -10.441], [-6.065, -2.81, -10.075], [-3.042, -2.817, -10.064], [-4.55, -3.863, -9.945], [-1.519, -3.834, -9.913], [-6.07, -11.867, -9.58], [-3.032, -11.788, -9.48], [-4.63, -5.726, -9.413], [-1.459, -5.682, -9.288], [-4.476, -7.541, -8.836], [-1.616, -7.514, -8.809], [-3.038, -1.488, -8.769], [-6.07, -1.483, -8.756], [-3.051, -5.41, -8.152], [-4.566, -11.624, -8.147], [-1.507, -11.627, -8.146], [-6.055, -5.488, -8.034], [-3.043, -7.448, -7.441], [-4.56, -1.257, -7.41], [-1.512, -1.263, -7.412], [-6.084, -7.498, -7.494], [-0.003, -9.374, -7.197], [-3.04, -9.37, -7.175], [-4.562, -3.169, -7.079], [-1.509, -3.179, -7.081], [-4.559, -10.31, -6.817], [-1.522, -10.313, -6.818], [-3.04, -4.144, -6.781], [0.008, -4.15, -6.745], [-4.567, -7.095, -6.275], [-3.035, -0.887, -6.253], [-1.515, -7.082, -6.267], [0.001, -0.885, -6.244], [-4.559, -10.755, -5.033], [-3.039, -4.635, -5.022], [-1.519, -10.754, -5.033], [0.001, -4.643, -5.0], [-4.557, -7.505, -4.484], [-3.038, -1.377, -4.484], [-1.519, -7.505, -4.484], [0.0, -1.377, -4.484], [-4.557, -2.371, -4.196], [-3.038, -8.498, -4.196], [-1.519, -2.371, -4.196], [0.0, -8.498, -4.196], [-4.557, -4.28, -3.866], [-3.038, -10.408, -3.866], [-1.519, -4.28, -3.866], [0.0, -10.408, -3.866], [-4.557, -6.171, -3.178], [-3.038, -0.043, -3.178], [-1.519, -6.171, -3.178], [0.0, -0.043, -3.178], [-4.557, -10.242, -2.462], [-3.038, -4.115, -2.462], [-1.519, -10.242, -2.462], [0.0, -4.115, -2.462], [-4.557, -12.133, -1.775], [-3.038, -6.005, -1.775], [-1.519, -12.133, -1.775], [0.0, -6.005, -1.775], [-4.557, -1.787, -1.445], [-3.038, -7.915, -1.445], [-1.519, -1.787, -1.445], [0.0, -7.915, -1.445], [-4.557, -8.908, -1.156], [-3.038, -2.78, -1.156], [-1.519, -8.908, -1.156], [0.0, -2.78, -1.156], [-4.557, -5.652, -0.616], [-3.038, -11.78, -0.616], [-1.519, -5.652, -0.616], [0.0, -11.78, -0.616], [-4.557, -9.376, 0.616], [-3.038, -3.248, 0.616], [-1.519, -9.376, 0.616], [0.0, -3.248, 0.616], [-4.557, -6.119, 1.156], [-3.038, -12.247, 1.156], [-1.519, -6.119, 1.156], [0.0, -12.247, 1.156], [-4.557, -0.985, 1.445], [-3.038, -7.113, 1.445], [-1.519, -0.985, 1.445], [0.0, -7.113, 1.445], [-4.557, -2.894, 1.775], [-3.038, -9.022, 1.775], [-1.519, -2.894, 1.775], [0.0, -9.022, 1.775], [-4.557, -4.785, 2.462], [-3.038, -10.913, 2.462], [-1.519, -4.785, 2.462], [0.0, -10.913, 2.462], [-4.557, -8.857, 3.178], [-3.038, -2.729, 3.178], [-1.519, -8.857, 3.178], [0.0, -2.729, 3.178], [-4.557, -10.747, 3.866], [-3.038, -4.619, 3.866], [-1.519, -10.747, 3.866], [0.0, -4.619, 3.866], [-4.557, -0.401, 4.196], [-3.038, -6.529, 4.196], [-1.519, -0.401, 4.196], [0.0, -6.529, 4.196], [-4.557, -7.522, 4.484], [-3.038, -1.394, 4.484], [-1.519, -7.522, 4.484], [0.0, -1.394, 4.484], [-4.557, -4.255, 5.032], [-3.038, -10.407, 5.022], [-1.519, -4.254, 5.031], [-0.0, -10.41, 5.019], [-4.552, -7.974, 6.235], [-3.037, -1.875, 6.286], [-1.525, -7.974, 6.235], [-0.0, -1.881, 6.282], [-3.038, -10.896, 6.785], [-6.077, -10.896, 6.785], [-1.519, -4.688, 6.818], [-4.558, -4.687, 6.819], [-1.52, -11.897, 7.079], [-4.556, -11.897, 7.08], [-3.039, -5.68, 7.108], [-6.077, -5.682, 7.104], [-6.077, -7.616, 7.364], [-3.038, -7.603, 7.372], [-4.557, -1.54, 7.461], [-1.519, -1.541, 7.462], [-6.077, -9.504, 8.002], [-3.038, -9.517, 8.038], [-1.533, -3.402, 8.193], [-4.544, -3.401, 8.194], [-4.558, -7.438, 8.727], [-1.519, -7.438, 8.727], [-6.075, -1.378, 8.915], [-3.04, -1.349, 8.951], [-4.552, -9.33, 9.422], [-1.525, -9.33, 9.422], [-3.038, -3.246, 9.64], [-6.077, -3.216, 9.666], [-1.488, -11.218, 9.733], [-4.588, -11.218, 9.732], [-6.076, -5.133, 9.929], [-3.039, -5.194, 9.967], [-3.038, -12.122, 10.099], [-1.492, -6.166, 10.078], [-4.585, -6.167, 10.079], [-6.076, -12.202, 10.118], [-0.0, -8.993, 10.505], [-3.039, -8.932, 10.577], [-4.543, -3.037, 10.869], [-1.534, -3.036, 10.869], [-1.372, -7.048, 11.702], [-4.705, -7.05, 11.702], [-3.039, -11.836, 11.9], [-6.074, -0.266, 11.92], [-3.037, -7.82, 12.171], [-0.001, -8.383, 12.3], [-4.484, -3.367, 12.765], [-1.595, -3.366, 12.764], [-6.077, -10.162, 12.845], [-1.518, -11.36, 13.09], [-4.561, -11.364, 13.09], [-6.076, -1.329, 13.562], [-3.039, -5.498, 14.059], [-3.038, -1.397, 14.162], [-3.04, -9.382, 14.341], [-6.081, -7.613, 15.227], [-6.08, -3.562, 15.245], [-6.081, -11.645, 15.562], [-1.51, -9.58, 16.629], [-1.514, -1.534, 16.569], [-1.53, -5.55, 16.428], [-4.572, -9.582, 16.627], [-4.568, -1.532, 16.561], [-4.554, -5.552, 16.424], [-3.044, -7.521, 17.742], [-3.042, -11.694, 17.724], [-3.046, -3.561, 17.716], [-6.076, -9.633, 18.964], [-6.07, -1.464, 18.922], [-6.077, -5.561, 18.844], [-1.531, -11.667, 20.095], [-1.512, -3.524, 20.063], [-1.523, -7.591, 20.086], [-4.546, -11.663, 20.102], [-4.569, -3.536, 20.085], [-4.558, -7.585, 20.098], [-3.035, -9.628, 21.328], [-3.038, -1.474, 21.225], [-3.019, -5.549, 21.242], [-6.087, -11.651, 22.416], [-6.1, -3.443, 22.432], [-6.09, -7.646, 22.47], [-1.551, -1.37, 23.592], [-1.493, -5.542, 23.635], [-1.493, -9.7, 23.765], [-4.511, -1.381, 23.586], [-4.59, -5.473, 23.543], [-4.598, -9.746, 23.734]]}}, {"contact_face": "(10-10)", "contact_strains_percent": [3.7, -4.5], "area_angstrom2": 74.5, "formula": "Ga64O105Sb24Ti30", "electron_barrier_eV": -0.04, "hole_barrier_eV": 4.23, "interface_energy_J_per_m2": -1.92, "rough_electron_barriers_at_the_semiconductors_upper_and_lower_faces_from_the_field_in_its_middle_eV": [0.04, -0.12], "k_mesh": [4, 4, 1], "largest_force_eV_per_angstrom": 0.09, "relaxation_settled": true, "thickest_mixed_layer_angstrom": 0.7, "contact_atoms": 54, "contact_atoms_over_3.6_angstrom_from_the_semiconductors": 30, "structure_from_the_learned_potential": {"lattice_angstrom": [[4.557, 6.128, 0.0], [-7.596, 6.128, 0.0], [-1.779, -1.258, 39.569]], "species": ["Sb", "Sb", "Sb", "Sb", "Sb", "Sb", "Ti", "Ti", "Ti", "Ti", "Ti", "Ti", "O", "O", "O", "O", "O", "O", "O", "O", "Ga", "O", "Ga", "Ga", "O", "O", "Ga", "O", "Ga", "Ga", "Ga", "Ga", "O", "O", "O", "O", "O", "O", "O", "O", "Ga", "Ga", "Ga", "Ga", "O", "O", "O", "O", "Ga", "Ga", "Ga", "Ga", "O", "O", "O", "O", "O", "O", "O", "O", "Ga", "Ga", "Ga", "Ga", "O", "O", "O", "O", "Ga", "Ga", "Ga", "Ga", "O", "O", "O", "O", "O", "O", "O", "O", "Ga", "Ga", "Ga", "Ga", "O", "O", "O", "O", "Ga", "Ga", "Ga", "Ga", "O", "O", "O", "O", "O", "O", "O", "O", "Ga", "Ga", "Ga", "Ga", "O", "O", "O", "O", "Ga", "Ga", "Ga", "Ga", "O", "O", "O", "O", "O", "O", "O", "O", "Ga", "Ga", "Ga", "Ga", "O", "O", "O", "O", "Ga", "Ga", "Ga", "Ga", "O", "O", "O", "O", "O", "O", "O", "O", "Ga", "Ga", "Ga", "Ga", "O", "O", "O", "O", "Ga", "Ga", "Ga", "Ga", "O", "O", "O", "O", "O", "O", "O", "O", "Ga", "Ga", "Ga", "Ga", "O", "O", "Ga", "O", "Ga", "O", "Ga", "Ga", "O", "O", "O", "O", "O", "Ti", "O", "O", "O", "Ti", "Ti", "Ti", "O", "Ti", "Ti", "Sb", "Sb", "Sb", "Sb", "Sb", "Sb", "Ti", "Ti", "Ti", "Ti", "Ti", "Ti", "Sb", "Sb", "Sb", "Sb", "Sb", "Sb", "Ti", "Ti", "Ti", "Ti", "Ti", "Ti", "Sb", "Sb", "Sb", "Sb", "Sb", "Sb", "Ti", "Ti", "Ti", "Ti", "Ti", "Ti"], "cartesian_positions_angstrom": [[-0.121, 9.639, -15.42], [-4.338, 9.41, -14.828], [-0.489, 3.432, -14.837], [1.404, 7.034, -13.771], [-6.52, 6.645, -13.743], [-2.407, 6.587, -13.751], [-1.844, 9.869, -13.333], [-2.879, 3.721, -13.303], [3.096, 5.087, -12.657], [-0.999, 1.827, -12.298], [-0.118, 5.174, -12.404], [-4.516, 5.913, -11.9], [-4.537, 4.006, -11.921], [1.518, 4.169, -11.884], [-1.483, 3.753, -11.767], [-3.041, 10.191, -11.815], [3.145, 6.351, -10.946], [-0.081, 6.115, -10.77], [-5.908, 6.214, -10.666], [-3.156, 6.215, -10.643], [1.532, 3.35, -10.226], [-0.002, 2.285, -10.193], [-0.013, 9.466, -10.132], [-3.036, 9.445, -10.144], [-1.518, 8.432, -10.031], [1.492, 8.412, -10.011], [-1.552, 3.316, -9.938], [-4.568, 8.468, -9.975], [0.053, 0.367, -9.609], [1.52, 6.516, -9.631], [-1.554, 6.557, -9.565], [-4.555, 6.632, -9.279], [1.538, 4.681, -8.928], [-3.024, 10.803, -8.881], [-1.55, 4.706, -8.8], [-4.554, 4.64, -8.801], [3.056, 6.746, -8.245], [-0.0, 6.736, -8.195], [-6.108, 6.757, -8.109], [-3.023, 6.76, -8.09], [3.043, 4.852, -7.456], [-0.002, 4.882, -7.41], [-1.52, 10.952, -7.398], [-3.044, 4.827, -7.365], [-0.019, 2.935, -7.281], [-3.023, 2.899, -7.208], [-1.512, 9.042, -7.191], [-4.56, 9.056, -7.208], [0.008, 8.049, -6.828], [-1.509, 1.906, -6.834], [1.498, 1.992, -6.796], [-3.036, 8.106, -6.769], [-3.049, 11.311, -6.297], [-4.563, 5.208, -6.273], [1.528, 5.189, -6.308], [-1.515, 5.21, -6.272], [0.002, 7.608, -5.067], [-1.511, 1.478, -5.075], [-3.042, 7.606, -5.04], [-6.084, 7.627, -5.061], [-3.038, 10.878, -4.484], [-4.557, 4.751, -4.484], [1.519, 4.751, -4.484], [-1.519, 4.751, -4.484], [0.0, 3.757, -4.196], [-4.557, 9.885, -4.196], [-3.038, 3.757, -4.196], [-1.519, 9.885, -4.196], [0.0, 1.848, -3.866], [-4.557, 7.976, -3.866], [1.519, 7.976, -3.866], [-1.519, 7.976, -3.866], [-3.038, 12.213, -3.178], [-4.557, 6.085, -3.178], [1.519, 6.085, -3.178], [-1.519, 6.085, -3.178], [0.0, 8.141, -2.462], [-1.519, 2.013, -2.462], [-3.038, 8.141, -2.462], [-6.076, 8.141, -2.462], [0.0, 6.251, -1.775], [3.038, 6.251, -1.775], [-3.038, 6.251, -1.775], [-6.076, 6.251, -1.775], [0.0, 4.341, -1.445], [3.038, 4.341, -1.445], [-3.038, 4.341, -1.445], [-1.519, 10.469, -1.445], [0.0, 9.476, -1.156], [-1.519, 3.348, -1.156], [-3.038, 9.476, -1.156], [1.519, 3.348, -1.156], [0.0, 0.476, -0.616], [-4.557, 6.604, -0.616], [1.519, 6.604, -0.616], [-1.519, 6.604, -0.616], [0.0, 9.008, 0.616], [-1.519, 2.88, 0.616], [-3.038, 9.008, 0.616], [1.519, 2.88, 0.616], [0.0, 0.008, 1.156], [-4.557, 6.136, 1.156], [1.519, 6.136, 1.156], [-1.519, 6.136, 1.156], [0.0, 5.143, 1.445], [3.038, 5.143, 1.445], [-3.038, 5.143, 1.445], [-6.076, 5.143, 1.445], [0.0, 3.233, 1.775], [-4.557, 9.361, 1.775], [-3.038, 3.233, 1.775], [-1.519, 9.361, 1.775], [0.0, 1.343, 2.462], [-4.557, 7.471, 2.462], [1.519, 7.471, 2.462], [-1.519, 7.471, 2.462], [0.0, 9.527, 3.178], [-1.519, 3.399, 3.178], [-3.038, 9.527, 3.178], [1.519, 3.399, 3.178], [0.0, 7.636, 3.866], [-1.519, 1.509, 3.866], [-3.038, 7.636, 3.866], [-6.076, 7.636, 3.866], [0.0, 5.727, 4.196], [3.038, 5.727, 4.196], [-3.038, 5.727, 4.196], [-6.076, 5.727, 4.196], [-4.557, 4.734, 4.484], [-1.519, 4.734, 4.484], [-3.038, 10.861, 4.484], [1.519, 4.734, 4.484], [0.002, 1.877, 5.045], [-4.556, 7.992, 5.052], [1.521, 8.014, 5.053], [-1.523, 8.006, 5.06], [-4.562, 4.302, 6.297], [-1.516, 4.29, 6.294], [-3.033, 10.439, 6.292], [1.515, 4.281, 6.281], [-4.54, 7.48, 6.78], [-0.009, 1.397, 6.78], [1.52, 7.577, 6.808], [-1.519, 7.548, 6.813], [0.008, 6.593, 7.198], [-3.019, 6.544, 7.21], [3.028, 6.584, 7.202], [-6.085, 6.578, 7.236], [3.037, 4.669, 7.397], [0.0, 4.68, 7.409], [-1.523, 10.775, 7.439], [-3.033, 4.628, 7.435], [-4.527, 8.835, 8.099], [-0.013, 2.713, 8.135], [-3.027, 2.748, 8.175], [-1.54, 8.863, 8.171], [1.527, 4.831, 8.795], [-4.577, 4.816, 8.859], [-3.071, 10.945, 8.86], [-1.453, 4.815, 8.886], [1.547, 2.816, 9.283], [-0.026, 9.068, 9.533], [-3.062, 9.019, 9.535], [-1.486, 2.961, 9.575], [-0.011, 7.19, 10.049], [-3.049, 7.124, 10.08], [1.501, 6.159, 10.082], [3.044, 7.189, 10.097], [-3.034, 12.253, 10.151], [-6.028, 7.11, 10.129], [-1.51, 6.131, 10.218], [-4.516, 6.031, 10.262], [-4.614, 9.444, 10.63], [-3.066, 3.439, 10.655], [0.217, 3.235, 10.69], [-1.594, 9.474, 10.715], [-1.498, 5.284, 11.864], [1.616, 3.502, 11.87], [1.523, 5.49, 11.878], [-3.007, 11.816, 12.012], [-4.694, 5.351, 12.026], [-2.903, 3.902, 12.473], [-1.699, 10.166, 12.457], [-5.99, 6.705, 13.001], [-2.098, 2.235, 12.796], [2.998, 6.608, 12.972], [-0.178, 5.433, 13.271], [-3.894, 8.564, 13.846], [-0.344, 8.268, 13.836], [0.097, 2.699, 13.988], [-2.287, 5.229, 15.079], [-6.281, 5.124, 15.172], [1.952, 5.32, 15.184], [-0.08, 6.842, 16.188], [-0.461, 0.864, 15.953], [-4.218, 6.894, 16.038], [-4.291, 3.644, 16.289], [-0.318, 3.849, 16.481], [-3.909, 9.855, 16.49], [-2.401, 2.118, 17.533], [1.563, 2.115, 17.549], [-1.991, 8.254, 17.472], [-4.268, 5.402, 18.551], [-0.124, 5.484, 18.705], [3.925, 5.535, 18.549], [-2.151, 6.855, 19.939], [2.12, 6.93, 20.073], [-6.111, 6.835, 20.064], [-1.873, 9.928, 19.683], [-2.319, 3.833, 19.723], [1.831, 3.829, 19.616], [0.07, 8.484, 20.979], [-0.35, 2.472, 21.139], [-3.989, 8.492, 21.1], [-6.296, 5.096, 22.236], [-2.077, 5.321, 22.221], [1.844, 5.171, 22.112], [-4.216, 6.791, 23.29], [0.193, 6.935, 23.298], [-0.602, 0.641, 23.218], [-4.112, 9.835, 23.651], [-4.119, 3.804, 23.421], [-0.216, 3.907, 23.704]]}, "structure_relaxed_in_r2scan": {"lattice_angstrom": [[4.557, 6.128, 0.0], [-7.596, 6.128, 0.0], [-1.859, -1.334, 39.545]], "species": ["Sb", "Sb", "Sb", "Sb", "Sb", "Sb", "Ti", "Ti", "Ti", "Ti", "Ti", "Ti", "O", "O", "O", "O", "O", "O", "O", "O", "Ga", "O", "Ga", "Ga", "O", "O", "Ga", "O", "Ga", "Ga", "Ga", "Ga", "O", "O", "O", "O", "O", "O", "O", "O", "Ga", "Ga", "Ga", "Ga", "O", "O", "O", "O", "Ga", "Ga", "Ga", "Ga", "O", "O", "O", "O", "O", "O", "O", "O", "Ga", "Ga", "Ga", "Ga", "O", "O", "O", "O", "Ga", "Ga", "Ga", "Ga", "O", "O", "O", "O", "O", "O", "O", "O", "Ga", "Ga", "Ga", "Ga", "O", "O", "O", "O", "Ga", "Ga", "Ga", "Ga", "O", "O", "O", "O", "O", "O", "O", "O", "Ga", "Ga", "Ga", "Ga", "O", "O", "O", "O", "Ga", "Ga", "Ga", "Ga", "O", "O", "O", "O", "O", "O", "O", "O", "Ga", "Ga", "Ga", "Ga", "O", "O", "O", "O", "Ga", "Ga", "Ga", "Ga", "O", "O", "O", "O", "O", "O", "O", "O", "Ga", "Ga", "Ga", "Ga", "O", "O", "O", "O", "Ga", "Ga", "Ga", "Ga", "O", "O", "O", "O", "O", "O", "O", "O", "Ga", "Ga", "Ga", "Ga", "O", "O", "Ga", "O", "Ga", "O", "Ga", "Ga", "O", "O", "O", "O", "O", "Ti", "O", "O", "O", "Ti", "Ti", "Ti", "O", "Ti", "Ti", "Sb", "Sb", "Sb", "Sb", "Sb", "Sb", "Ti", "Ti", "Ti", "Ti", "Ti", "Ti", "Sb", "Sb", "Sb", "Sb", "Sb", "Sb", "Ti", "Ti", "Ti", "Ti", "Ti", "Ti", "Sb", "Sb", "Sb", "Sb", "Sb", "Sb", "Ti", "Ti", "Ti", "Ti", "Ti", "Ti"], "cartesian_positions_angstrom": [[-0.114, 9.762, -15.34], [-4.208, 9.696, -14.936], [-0.514, 3.587, -14.882], [1.428, 7.105, -13.779], [-6.505, 6.688, -13.77], [-2.368, 6.682, -13.745], [-1.868, 10.068, -13.29], [-2.844, 3.857, -13.287], [3.045, 5.129, -12.656], [-0.964, 1.805, -12.319], [-0.163, 5.246, -12.453], [-4.489, 5.958, -11.972], [-4.558, 4.017, -11.894], [1.507, 4.156, -11.901], [-1.456, 3.748, -11.764], [-3.078, 10.193, -11.77], [3.143, 6.41, -10.921], [-0.07, 6.135, -10.738], [-5.89, 6.234, -10.624], [-3.156, 6.228, -10.587], [1.535, 3.364, -10.251], [0.008, 2.298, -10.147], [-0.014, 9.499, -10.142], [-3.031, 9.45, -10.124], [-1.51, 8.456, -9.937], [1.483, 8.444, -9.908], [-1.549, 3.332, -9.961], [-4.571, 8.502, -9.89], [0.08, 0.374, -9.632], [1.513, 6.54, -9.647], [-1.552, 6.566, -9.592], [-4.55, 6.637, -9.297], [1.539, 4.694, -8.912], [-3.024, 10.817, -8.838], [-1.536, 4.7, -8.772], [-4.554, 4.637, -8.744], [3.056, 6.758, -8.206], [-0.006, 6.74, -8.154], [-6.09, 6.765, -8.067], [-3.039, 6.762, -8.045], [3.043, 4.88, -7.467], [-0.0, 4.898, -7.419], [-1.52, 10.977, -7.397], [-3.044, 4.847, -7.372], [-0.014, 2.952, -7.207], [-3.026, 2.924, -7.109], [-1.514, 9.069, -7.102], [-4.556, 9.093, -7.12], [0.004, 8.06, -6.827], [-1.51, 1.918, -6.832], [1.508, 2.0, -6.793], [-3.039, 8.112, -6.767], [-3.05, 11.338, -6.266], [-4.562, 5.227, -6.242], [1.527, 5.204, -6.281], [-1.513, 5.222, -6.247], [0.001, 7.622, -5.036], [-1.51, 1.496, -5.043], [-3.042, 7.624, -5.011], [-6.081, 7.644, -5.029], [-3.038, 10.878, -4.484], [-4.557, 4.751, -4.484], [1.519, 4.751, -4.484], [-1.519, 4.751, -4.484], [0.0, 3.757, -4.196], [-4.557, 9.885, -4.196], [-3.038, 3.757, -4.196], [-1.519, 9.885, -4.196], [0.0, 1.848, -3.866], [-4.557, 7.976, -3.866], [1.519, 7.976, -3.866], [-1.519, 7.976, -3.866], [-3.038, 12.213, -3.178], [-4.557, 6.085, -3.178], [1.519, 6.085, -3.178], [-1.519, 6.085, -3.178], [0.0, 8.141, -2.462], [-1.519, 2.013, -2.462], [-3.038, 8.141, -2.462], [-6.076, 8.141, -2.462], [0.0, 6.251, -1.775], [3.038, 6.251, -1.775], [-3.038, 6.251, -1.775], [-6.076, 6.251, -1.775], [0.0, 4.341, -1.445], [3.038, 4.341, -1.445], [-3.038, 4.341, -1.445], [-1.519, 10.469, -1.445], [0.0, 9.476, -1.156], [-1.519, 3.348, -1.156], [-3.038, 9.476, -1.156], [1.519, 3.348, -1.156], [0.0, 0.476, -0.616], [-4.557, 6.604, -0.616], [1.519, 6.604, -0.616], [-1.519, 6.604, -0.616], [0.0, 9.008, 0.616], [-1.519, 2.88, 0.616], [-3.038, 9.008, 0.616], [1.519, 2.88, 0.616], [0.0, 0.008, 1.156], [-4.557, 6.136, 1.156], [1.519, 6.136, 1.156], [-1.519, 6.136, 1.156], [0.0, 5.143, 1.445], [3.038, 5.143, 1.445], [-3.038, 5.143, 1.445], [-6.076, 5.143, 1.445], [0.0, 3.233, 1.775], [-4.557, 9.361, 1.775], [-3.038, 3.233, 1.775], [-1.519, 9.361, 1.775], [0.0, 1.343, 2.462], [-4.557, 7.471, 2.462], [1.519, 7.471, 2.462], [-1.519, 7.471, 2.462], [0.0, 9.527, 3.178], [-1.519, 3.399, 3.178], [-3.038, 9.527, 3.178], [1.519, 3.399, 3.178], [0.0, 7.636, 3.866], [-1.519, 1.509, 3.866], [-3.038, 7.636, 3.866], [-6.076, 7.636, 3.866], [0.0, 5.727, 4.196], [3.038, 5.727, 4.196], [-3.038, 5.727, 4.196], [-6.076, 5.727, 4.196], [-4.557, 4.734, 4.484], [-1.519, 4.734, 4.484], [-3.038, 10.861, 4.484], [1.519, 4.734, 4.484], [0.004, 1.86, 5.014], [-4.557, 7.974, 5.022], [1.52, 7.994, 5.023], [-1.524, 7.989, 5.034], [-4.561, 4.28, 6.269], [-1.515, 4.265, 6.259], [-3.031, 10.412, 6.264], [1.518, 4.264, 6.249], [-4.543, 7.475, 6.779], [-0.005, 1.39, 6.777], [1.519, 7.558, 6.808], [-1.522, 7.542, 6.819], [0.002, 6.564, 7.109], [-3.022, 6.52, 7.132], [3.033, 6.554, 7.101], [-6.083, 6.544, 7.154], [3.039, 4.644, 7.401], [-0.001, 4.651, 7.409], [-1.521, 10.746, 7.446], [-3.028, 4.601, 7.442], [-4.538, 8.832, 8.057], [0.013, 2.712, 8.087], [-3.036, 2.734, 8.13], [-1.54, 8.852, 8.153], [1.522, 4.84, 8.752], [-4.577, 4.81, 8.824], [-3.06, 10.938, 8.824], [-1.465, 4.804, 8.827], [1.551, 2.821, 9.298], [-0.019, 9.051, 9.563], [-3.07, 9.018, 9.583], [-1.486, 2.955, 9.618], [-0.009, 7.16, 9.976], [-3.037, 7.103, 10.004], [1.508, 6.133, 10.106], [3.042, 7.158, 9.965], [-3.042, 12.24, 10.144], [-6.028, 7.091, 10.078], [-1.505, 6.105, 10.199], [-4.508, 6.026, 10.242], [-4.641, 9.418, 10.58], [-3.066, 3.432, 10.617], [0.188, 3.211, 10.636], [-1.578, 9.452, 10.712], [-1.494, 5.247, 11.814], [1.565, 3.441, 11.927], [1.527, 5.464, 11.859], [-3.002, 11.814, 11.979], [-4.702, 5.399, 11.992], [-2.857, 3.849, 12.514], [-1.6, 10.111, 12.504], [-6.014, 6.763, 12.887], [-2.156, 2.113, 12.654], [2.994, 6.564, 12.988], [-0.19, 5.315, 13.255], [-3.904, 8.564, 13.848], [-0.307, 8.225, 13.855], [0.083, 2.636, 14.048], [-2.314, 5.281, 15.023], [-6.257, 5.298, 15.154], [1.886, 5.369, 15.208], [-0.144, 6.862, 16.262], [-0.52, 0.883, 16.055], [-4.132, 6.953, 16.147], [-4.327, 3.705, 16.125], [-0.375, 3.872, 16.415], [-3.865, 9.943, 16.349], [-2.475, 2.223, 17.487], [1.586, 2.265, 17.508], [-1.97, 8.406, 17.462], [-4.283, 5.354, 18.534], [-0.143, 5.427, 18.684], [3.878, 5.488, 18.57], [-2.138, 6.878, 19.782], [2.02, 6.945, 19.922], [-6.115, 6.891, 19.916], [-1.898, 9.977, 19.767], [-2.336, 3.843, 19.77], [1.776, 3.847, 19.767], [0.043, 8.492, 20.97], [-0.399, 2.405, 21.09], [-3.983, 8.428, 21.03], [-6.293, 5.252, 22.198], [-2.166, 5.386, 22.148], [1.798, 5.328, 22.133], [-4.206, 6.834, 23.344], [0.056, 6.958, 23.303], [-0.6, 0.712, 23.313], [-4.018, 9.949, 23.396], [-4.221, 3.86, 23.378], [-0.309, 3.939, 23.588]]}}, {"contact_face": "(10-11)", "contact_strains_percent": [3.4, -6.3], "area_angstrom2": 55.9, "formula": "Ga48O80Sb16Ti19", "electron_barrier_eV": -0.02, "hole_barrier_eV": 4.2, "interface_energy_J_per_m2": -2.05, "rough_electron_barriers_at_the_semiconductors_upper_and_lower_faces_from_the_field_in_its_middle_eV": [0.15, -0.19], "k_mesh": [4, 4, 1], "largest_force_eV_per_angstrom": 0.074, "relaxation_settled": true, "thickest_mixed_layer_angstrom": 0.9, "contact_atoms": 35, "contact_atoms_over_3.6_angstrom_from_the_semiconductors": 16, "structure_from_the_learned_potential": {"lattice_angstrom": [[4.557, 6.128, 0.0], [-4.557, 6.128, 0.0], [-2.098, -0.143, 37.768]], "species": ["Ti", "Ti", "Sb", "Sb", "Sb", "Sb", "Ti", "O", "Ti", "Ti", "Ti", "Ti", "O", "O", "O", "O", "O", "O", "Ga", "O", "O", "Ga", "O", "Ga", "Ga", "Ga", "Ga", "O", "O", "O", "O", "O", "O", "Ga", "Ga", "Ga", "O", "O", "O", "Ga", "Ga", "Ga", "O", "O", "O", "O", "O", "O", "Ga", "Ga", "Ga", "O", "O", "O", "Ga", "Ga", "Ga", "O", "O", "O", "O", "O", "O", "Ga", "Ga", "Ga", "O", "O", "O", "Ga", "Ga", "Ga", "O", "O", "O", "O", "O", "O", "Ga", "Ga", "Ga", "O", "O", "O", "Ga", "Ga", "Ga", "O", "O", "O", "O", "O", "O", "Ga", "Ga", "Ga", "O", "O", "O", "Ga", "Ga", "Ga", "O", "O", "O", "O", "O", "O", "Ga", "Ga", "Ga", "O", "O", "O", "Ga", "Ga", "Ga", "O", "O", "O", "O", "O", "O", "Ga", "Ga", "Ga", "O", "Ga", "O", "O", "Ga", "Ga", "O", "O", "O", "O", "O", "Ti", "O", "Ti", "O", "Ti", "Sb", "Ti", "Ti", "Sb", "Sb", "Sb", "Ti", "Sb", "Sb", "Ti", "Ti", "Sb", "Sb", "Ti", "Ti", "Sb", "Sb", "Ti", "Ti", "Sb", "Sb"], "cartesian_positions_angstrom": [[-1.33, 4.805, -15.665], [1.278, 6.119, -14.734], [1.183, 9.007, -14.688], [0.664, 3.208, -14.684], [4.074, 6.054, -14.405], [-1.676, 6.889, -13.884], [-1.59, 9.863, -13.174], [1.414, 6.469, -12.75], [2.901, 7.654, -12.49], [0.083, 5.022, -12.53], [-3.087, 4.768, -12.486], [0.175, 7.875, -12.123], [-1.436, 3.713, -11.83], [1.656, 3.986, -11.804], [-0.118, 9.874, -11.722], [3.072, 6.559, -10.836], [-3.072, 5.884, -10.79], [-0.026, 6.2, -10.783], [1.583, 3.295, -10.116], [-1.493, 8.322, -10.054], [1.43, 8.442, -10.041], [-1.506, 3.255, -10.016], [0.073, 2.314, -9.934], [-0.073, 9.489, -9.875], [0.026, 0.41, -9.644], [-1.56, 6.424, -9.606], [1.544, 6.516, -9.55], [1.579, 4.67, -8.888], [-1.504, 4.625, -8.812], [-0.059, 10.884, -8.774], [-3.017, 6.724, -8.198], [3.015, 6.775, -8.167], [0.013, 6.709, -8.172], [0.003, 4.852, -7.407], [3.031, 4.893, -7.383], [-3.041, 4.884, -7.365], [-1.503, 9.057, -7.245], [1.498, 9.071, -7.232], [0.008, 2.933, -7.186], [-3.025, 8.067, -6.841], [-0.001, 8.042, -6.826], [3.031, 8.089, -6.818], [-1.515, 5.216, -6.273], [-0.004, 11.37, -6.26], [1.514, 5.205, -6.28], [3.032, 7.625, -5.065], [0.0, 7.616, -5.066], [-3.033, 7.624, -5.076], [-1.519, 4.751, -4.484], [0.0, 10.878, -4.484], [1.519, 4.751, -4.484], [-1.519, 9.885, -4.196], [0.0, 3.757, -4.196], [1.519, 9.885, -4.196], [-1.519, 7.976, -3.866], [0.0, 1.848, -3.866], [1.519, 7.976, -3.866], [-1.519, 6.085, -3.178], [0.0, 12.213, -3.178], [1.519, 6.085, -3.178], [3.038, 8.141, -2.462], [0.0, 8.141, -2.462], [-3.038, 8.141, -2.462], [3.038, 6.251, -1.775], [0.0, 6.251, -1.775], [-3.038, 6.251, -1.775], [3.038, 4.341, -1.445], [0.0, 4.341, -1.445], [-3.038, 4.341, -1.445], [-1.519, 3.348, -1.156], [0.0, 9.476, -1.156], [1.519, 3.348, -1.156], [-1.519, 6.604, -0.616], [0.0, 0.476, -0.616], [1.519, 6.604, -0.616], [-1.519, 2.88, 0.616], [0.0, 9.008, 0.616], [1.519, 2.88, 0.616], [-1.519, 6.136, 1.156], [0.0, 0.008, 1.156], [1.519, 6.136, 1.156], [3.038, 5.143, 1.445], [0.0, 5.143, 1.445], [-3.038, 5.143, 1.445], [-1.519, 9.361, 1.775], [0.0, 3.233, 1.775], [1.519, 9.361, 1.775], [-1.519, 7.471, 2.462], [0.0, 1.343, 2.462], [1.519, 7.471, 2.462], [-1.519, 3.399, 3.178], [0.0, 9.527, 3.178], [1.519, 3.399, 3.178], [3.038, 7.636, 3.866], [0.0, 7.636, 3.866], [-3.038, 7.636, 3.866], [3.038, 5.727, 4.196], [0.0, 5.727, 4.196], [-3.038, 5.727, 4.196], [-1.519, 4.734, 4.484], [0.0, 10.861, 4.484], [1.519, 4.734, 4.484], [-1.518, 8.003, 5.069], [0.001, 1.883, 5.042], [1.518, 8.005, 5.044], [-1.522, 4.279, 6.277], [-0.005, 10.418, 6.289], [1.527, 4.301, 6.297], [1.515, 7.507, 6.777], [0.008, 1.393, 6.778], [-1.516, 7.569, 6.833], [3.044, 6.55, 7.177], [-3.031, 6.572, 7.191], [-0.005, 6.569, 7.212], [-0.004, 4.654, 7.401], [-3.042, 4.655, 7.402], [3.046, 4.626, 7.438], [0.021, 2.74, 8.104], [1.488, 8.847, 8.104], [-1.508, 8.872, 8.213], [-1.53, 4.826, 8.813], [1.502, 4.795, 8.892], [0.044, 10.914, 8.884], [-1.523, 2.837, 9.265], [1.522, 2.96, 9.609], [0.02, 9.058, 9.607], [3.047, 7.12, 9.874], [1.521, 6.146, 10.152], [-3.052, 7.213, 10.005], [-0.017, 7.148, 10.101], [-1.559, 6.148, 10.128], [0.012, 12.286, 10.132], [1.657, 9.286, 10.686], [-0.11, 3.299, 10.691], [-1.495, 9.457, 10.818], [1.695, 5.532, 11.917], [-1.859, 5.387, 11.812], [-1.498, 3.476, 11.871], [-0.014, 11.561, 11.84], [3.086, 4.262, 12.478], [2.872, 8.032, 12.827], [1.572, 6.798, 13.368], [1.396, 2.261, 13.842], [1.333, 11.76, 13.207], [3.289, 8.873, 14.709], [-0.793, 5.642, 14.698], [0.52, 9.241, 14.419], [3.359, 5.859, 15.019], [1.205, 4.148, 15.843], [-1.557, 8.409, 16.949], [0.73, 11.521, 17.307], [-1.138, 5.624, 17.549], [1.135, 8.833, 17.292], [1.554, 6.074, 17.816], [-0.693, 2.786, 17.462], [1.251, 1.399, 18.909], [3.382, 4.288, 18.925], [-1.511, 5.896, 20.318], [0.766, 8.817, 20.111], [-1.07, 3.085, 20.277], [1.234, 6.055, 20.548], [1.646, 3.329, 20.802], [3.976, 6.42, 20.686]]}, "structure_relaxed_in_r2scan": {"lattice_angstrom": [[4.557, 6.128, 0.0], [-4.557, 6.128, 0.0], [-2.157, -0.244, 37.866]], "species": ["Ti", "Ti", "Sb", "Sb", "Sb", "Sb", "Ti", "O", "Ti", "Ti", "Ti", "Ti", "O", "O", "O", "O", "O", "O", "Ga", "O", "O", "Ga", "O", "Ga", "Ga", "Ga", "Ga", "O", "O", "O", "O", "O", "O", "Ga", "Ga", "Ga", "O", "O", "O", "Ga", "Ga", "Ga", "O", "O", "O", "O", "O", "O", "Ga", "Ga", "Ga", "O", "O", "O", "Ga", "Ga", "Ga", "O", "O", "O", "O", "O", "O", "Ga", "Ga", "Ga", "O", "O", "O", "Ga", "Ga", "Ga", "O", "O", "O", "O", "O", "O", "Ga", "Ga", "Ga", "O", "O", "O", "Ga", "Ga", "Ga", "O", "O", "O", "O", "O", "O", "Ga", "Ga", "Ga", "O", "O", "O", "Ga", "Ga", "Ga", "O", "O", "O", "O", "O", "O", "Ga", "Ga", "Ga", "O", "O", "O", "Ga", "Ga", "Ga", "O", "O", "O", "O", "O", "O", "Ga", "Ga", "Ga", "O", "Ga", "O", "O", "Ga", "Ga", "O", "O", "O", "O", "O", "Ti", "O", "Ti", "O", "Ti", "Sb", "Ti", "Ti", "Sb", "Sb", "Sb", "Ti", "Sb", "Sb", "Ti", "Ti", "Sb", "Sb", "Ti", "Ti", "Sb", "Sb", "Ti", "Ti", "Sb", "Sb"], "cartesian_positions_angstrom": [[-1.321, 4.857, -15.796], [1.193, 6.187, -14.693], [1.24, 9.044, -14.691], [0.668, 3.296, -14.743], [4.027, 6.042, -14.403], [-1.626, 6.847, -13.883], [-1.576, 9.806, -13.21], [1.441, 6.451, -12.755], [2.868, 7.704, -12.506], [0.082, 4.98, -12.564], [-3.118, 4.753, -12.584], [0.192, 7.855, -12.141], [-1.428, 3.674, -11.834], [1.685, 3.976, -11.797], [-0.094, 9.839, -11.734], [3.068, 6.592, -10.794], [-3.069, 5.915, -10.775], [-0.02, 6.227, -10.757], [1.583, 3.31, -10.123], [-1.501, 8.341, -9.968], [1.438, 8.453, -9.992], [-1.499, 3.253, -10.026], [0.083, 2.328, -9.861], [-0.067, 9.499, -9.906], [0.041, 0.412, -9.675], [-1.576, 6.429, -9.642], [1.546, 6.52, -9.558], [1.568, 4.675, -8.855], [-1.504, 4.626, -8.803], [-0.061, 10.873, -8.763], [-3.02, 6.718, -8.161], [3.002, 6.767, -8.122], [0.018, 6.709, -8.137], [0.004, 4.862, -7.418], [3.028, 4.903, -7.388], [-3.041, 4.891, -7.378], [-1.509, 9.069, -7.163], [1.498, 9.083, -7.162], [0.006, 2.945, -7.115], [-3.03, 8.066, -6.842], [-0.004, 8.044, -6.826], [3.029, 8.09, -6.814], [-1.516, 5.218, -6.256], [-0.003, 11.371, -6.243], [1.512, 5.208, -6.257], [3.032, 7.638, -5.036], [0.001, 7.63, -5.037], [-3.034, 7.634, -5.047], [-1.519, 4.751, -4.484], [0.0, 10.878, -4.484], [1.519, 4.751, -4.484], [-1.519, 9.885, -4.196], [0.0, 3.757, -4.196], [1.519, 9.885, -4.196], [-1.519, 7.976, -3.866], [0.0, 1.848, -3.866], [1.519, 7.976, -3.866], [-1.519, 6.085, -3.178], [0.0, 12.213, -3.178], [1.519, 6.085, -3.178], [3.038, 8.141, -2.462], [0.0, 8.141, -2.462], [-3.038, 8.141, -2.462], [3.038, 6.251, -1.775], [0.0, 6.251, -1.775], [-3.038, 6.251, -1.775], [3.038, 4.341, -1.445], [0.0, 4.341, -1.445], [-3.038, 4.341, -1.445], [-1.519, 3.348, -1.156], [0.0, 9.476, -1.156], [1.519, 3.348, -1.156], [-1.519, 6.604, -0.616], [0.0, 0.476, -0.616], [1.519, 6.604, -0.616], [-1.519, 2.88, 0.616], [0.0, 9.008, 0.616], [1.519, 2.88, 0.616], [-1.519, 6.136, 1.156], [0.0, 0.008, 1.156], [1.519, 6.136, 1.156], [3.038, 5.143, 1.445], [0.0, 5.143, 1.445], [-3.038, 5.143, 1.445], [-1.519, 9.361, 1.775], [0.0, 3.233, 1.775], [1.519, 9.361, 1.775], [-1.519, 7.471, 2.462], [0.0, 1.343, 2.462], [1.519, 7.471, 2.462], [-1.519, 3.399, 3.178], [0.0, 9.527, 3.178], [1.519, 3.399, 3.178], [3.038, 7.636, 3.866], [0.0, 7.636, 3.866], [-3.038, 7.636, 3.866], [3.038, 5.727, 4.196], [0.0, 5.727, 4.196], [-3.038, 5.727, 4.196], [-1.519, 4.734, 4.484], [0.0, 10.861, 4.484], [1.519, 4.734, 4.484], [-1.516, 7.988, 5.041], [0.0, 1.864, 5.012], [1.52, 7.987, 5.013], [-1.515, 4.274, 6.248], [0.002, 10.409, 6.265], [1.535, 4.288, 6.27], [1.525, 7.504, 6.774], [0.011, 1.385, 6.776], [-1.511, 7.565, 6.838], [3.049, 6.524, 7.094], [-3.025, 6.554, 7.107], [0.002, 6.552, 7.131], [0.006, 4.637, 7.41], [-3.032, 4.639, 7.413], [3.055, 4.61, 7.455], [0.008, 2.738, 8.049], [1.523, 8.847, 8.055], [-1.494, 8.87, 8.182], [-1.51, 4.837, 8.772], [1.518, 4.794, 8.855], [0.055, 10.919, 8.849], [-1.502, 2.818, 9.267], [1.565, 2.965, 9.666], [0.032, 9.066, 9.654], [3.072, 7.083, 9.832], [1.542, 6.132, 10.158], [-3.032, 7.193, 9.935], [0.003, 7.135, 10.045], [-1.538, 6.14, 10.128], [0.039, 12.264, 10.163], [1.68, 9.293, 10.615], [-0.084, 3.27, 10.62], [-1.471, 9.479, 10.79], [1.687, 5.5, 11.898], [-1.814, 5.378, 11.791], [-1.462, 3.472, 11.865], [0.034, 11.55, 11.857], [3.134, 4.278, 12.56], [2.719, 8.022, 12.784], [1.502, 6.735, 13.348], [1.343, 2.333, 13.777], [1.415, 11.667, 13.252], [3.26, 8.895, 14.553], [-0.798, 5.666, 14.79], [0.49, 9.227, 14.468], [3.336, 5.879, 15.007], [1.176, 4.178, 15.932], [-1.629, 8.43, 17.033], [0.686, 11.537, 17.303], [-1.16, 5.681, 17.592], [1.065, 8.841, 17.28], [1.518, 6.1, 17.914], [-0.761, 2.827, 17.458], [1.164, 1.388, 18.951], [3.368, 4.312, 18.981], [-1.548, 5.907, 20.397], [0.732, 8.777, 20.094], [-1.122, 3.091, 20.36], [1.204, 6.036, 20.702], [1.614, 3.305, 20.828], [3.932, 6.431, 20.741]]}}, {"contact_face": "(10-10)", "contact_strains_percent": [6.4, -6.9], "area_angstrom2": 74.5, "formula": "Ga65O107Sb24Ti29", "electron_barrier_eV": 0.03, "hole_barrier_eV": 4.16, "interface_energy_J_per_m2": -2.05, "k_mesh": [4, 4, 1], "largest_force_eV_per_angstrom": 0.234, "relaxation_settled": true, "thickest_mixed_layer_angstrom": 1.4, "contact_atoms": 53, "contact_atoms_over_3.6_angstrom_from_the_semiconductors": 28, "structure_from_the_learned_potential": {"lattice_angstrom": [[4.557, 6.128, 0.0], [-7.596, 6.128, 0.0], [1.409, 1.89, 40.182]], "species": ["Sb", "Sb", "Sb", "Sb", "Sb", "Sb", "Ga", "Ti", "Ti", "O", "Ti", "Ti", "Ti", "Ti", "O", "O", "O", "O", "O", "O", "O", "O", "Ga", "Ga", "Ga", "Ga", "O", "O", "O", "O", "Ga", "Ga", "Ga", "Ga", "O", "O", "O", "O", "O", "O", "O", "O", "Ga", "Ga", "Ga", "Ga", "O", "O", "O", "O", "Ga", "Ga", "Ga", "Ga", "O", "O", "O", "O", "O", "O", "O", "O", "Ga", "Ga", "Ga", "Ga", "O", "O", "O", "O", "Ga", "Ga", "Ga", "Ga", "O", "O", "O", "O", "O", "O", "O", "O", "Ga", "Ga", "Ga", "Ga", "O", "O", "O", "O", "Ga", "Ga", "Ga", "Ga", "O", "O", "O", "O", "O", "O", "O", "O", "Ga", "Ga", "Ga", "Ga", "O", "O", "O", "O", "Ga", "Ga", "Ga", "Ga", "O", "O", "O", "O", "O", "O", "O", "O", "Ga", "Ga", "Ga", "Ga", "O", "O", "O", "O", "Ga", "Ga", "Ga", "Ga", "O", "O", "O", "O", "O", "O", "O", "O", "Ga", "Ga", "Ga", "Ga", "O", "O", "O", "O", "Ga", "Ga", "Ga", "Ga", "O", "O", "O", "O", "O", "O", "O", "O", "Ga", "Ga", "Ga", "Ga", "O", "Ga", "O", "Ga", "O", "O", "Ga", "Ga", "O", "O", "O", "O", "O", "O", "O", "O", "Ti", "Ti", "Ti", "Ti", "O", "Ti", "O", "Sb", "Sb", "Sb", "Sb", "Sb", "Sb", "Ti", "Ti", "Ti", "Ti", "Ti", "Ti", "Sb", "Sb", "Sb", "Sb", "Sb", "Sb", "Ti", "Ti", "Ti", "Ti", "Ti", "Ti", "Sb", "Sb", "Sb", "Sb", "Sb", "Sb", "Ti", "Ti", "Ti", "Ti", "Ti", "Ti"], "cartesian_positions_angstrom": [[-3.868, 4.138, -15.191], [-4.588, 8.432, -15.355], [1.728, 6.108, -15.136], [-7.08, 5.771, -14.538], [-0.694, 2.872, -14.238], [-1.626, 7.198, -13.902], [0.864, 8.241, -13.35], [3.15, 4.288, -13.128], [-5.978, 7.948, -13.051], [-4.714, 6.562, -12.74], [3.082, 6.848, -12.597], [0.127, 5.33, -12.492], [-3.098, 5.528, -12.331], [-6.046, 5.151, -12.149], [1.559, 3.664, -12.017], [-3.02, 10.102, -11.8], [-1.566, 4.346, -11.82], [-4.505, 4.105, -11.748], [3.044, 6.298, -10.791], [0.089, 6.119, -10.787], [-6.166, 6.226, -10.642], [-3.037, 6.266, -10.644], [-1.522, 3.427, -10.212], [1.515, 3.342, -10.145], [-3.044, 9.398, -10.078], [0.022, 9.441, -10.055], [-0.03, 2.362, -10.048], [1.558, 8.471, -10.005], [-1.49, 8.42, -9.979], [-4.585, 8.428, -9.964], [1.545, 6.572, -9.553], [-1.484, 6.541, -9.52], [-0.048, 0.462, -9.48], [-4.574, 6.574, -9.449], [1.548, 4.685, -8.893], [-3.06, 10.787, -8.844], [-4.568, 4.684, -8.819], [-1.504, 4.689, -8.846], [0.025, 6.755, -8.187], [3.035, 6.752, -8.16], [-6.099, 6.75, -8.128], [-3.037, 6.75, -8.122], [3.042, 4.83, -7.419], [-1.528, 10.971, -7.396], [0.002, 4.843, -7.423], [-3.037, 4.857, -7.394], [0.004, 2.924, -7.212], [-3.043, 2.931, -7.197], [-1.518, 9.046, -7.19], [-4.558, 9.043, -7.184], [-1.521, 1.961, -6.811], [0.003, 8.069, -6.809], [-6.08, 8.08, -6.79], [-3.036, 8.074, -6.788], [-3.046, 11.328, -6.282], [-4.562, 5.209, -6.275], [1.52, 5.192, -6.299], [-1.508, 5.206, -6.284], [0.001, 7.604, -5.059], [-1.52, 1.487, -5.063], [-3.038, 7.605, -5.044], [-6.079, 7.607, -5.047], [-3.038, 10.878, -4.484], [-4.557, 4.751, -4.484], [1.519, 4.751, -4.484], [-1.519, 4.751, -4.484], [0.0, 3.757, -4.196], [-4.557, 9.885, -4.196], [-3.038, 3.757, -4.196], [-1.519, 9.885, -4.196], [0.0, 1.848, -3.866], [-4.557, 7.976, -3.866], [1.519, 7.976, -3.866], [-1.519, 7.976, -3.866], [-3.038, 12.213, -3.178], [-4.557, 6.085, -3.178], [1.519, 6.085, -3.178], [-1.519, 6.085, -3.178], [0.0, 8.141, -2.462], [-1.519, 2.013, -2.462], [-3.038, 8.141, -2.462], [-6.076, 8.141, -2.462], [0.0, 6.251, -1.775], [3.038, 6.251, -1.775], [-3.038, 6.251, -1.775], [-6.076, 6.251, -1.775], [0.0, 4.341, -1.445], [3.038, 4.341, -1.445], [-3.038, 4.341, -1.445], [-1.519, 10.469, -1.445], [0.0, 9.476, -1.156], [-1.519, 3.348, -1.156], [-3.038, 9.476, -1.156], [1.519, 3.348, -1.156], [0.0, 0.476, -0.616], [-4.557, 6.604, -0.616], [1.519, 6.604, -0.616], [-1.519, 6.604, -0.616], [0.0, 9.008, 0.616], [-1.519, 2.88, 0.616], [-3.038, 9.008, 0.616], [1.519, 2.88, 0.616], [0.0, 0.008, 1.156], [-4.557, 6.136, 1.156], [1.519, 6.136, 1.156], [-1.519, 6.136, 1.156], [0.0, 5.143, 1.445], [3.038, 5.143, 1.445], [-3.038, 5.143, 1.445], [-6.076, 5.143, 1.445], [0.0, 3.233, 1.775], [-4.557, 9.361, 1.775], [-3.038, 3.233, 1.775], [-1.519, 9.361, 1.775], [0.0, 1.343, 2.462], [-4.557, 7.471, 2.462], [1.519, 7.471, 2.462], [-1.519, 7.471, 2.462], [0.0, 9.527, 3.178], [-1.519, 3.399, 3.178], [-3.038, 9.527, 3.178], [1.519, 3.399, 3.178], [0.0, 7.636, 3.866], [-1.519, 1.509, 3.866], [-3.038, 7.636, 3.866], [-6.076, 7.636, 3.866], [0.0, 5.727, 4.196], [3.038, 5.727, 4.196], [-3.038, 5.727, 4.196], [-6.076, 5.727, 4.196], [-4.557, 4.734, 4.484], [-1.519, 4.734, 4.484], [-3.038, 10.861, 4.484], [1.519, 4.734, 4.484], [-0.0, 1.855, 5.076], [-4.556, 7.997, 5.059], [1.521, 8.019, 5.041], [-1.52, 8.017, 5.041], [-4.551, 4.302, 6.289], [-1.517, 4.261, 6.282], [-3.048, 10.426, 6.282], [1.519, 4.253, 6.276], [1.516, 7.543, 6.782], [-1.513, 7.547, 6.787], [-4.552, 7.536, 6.81], [0.0, 1.399, 6.835], [0.002, 6.535, 7.104], [-3.026, 6.567, 7.197], [3.022, 6.565, 7.216], [-6.068, 6.566, 7.23], [-0.003, 4.626, 7.393], [3.033, 4.637, 7.402], [-1.522, 10.768, 7.405], [-3.027, 4.644, 7.412], [-1.525, 8.89, 8.1], [-3.019, 2.728, 8.14], [-4.573, 8.861, 8.167], [-0.0, 2.729, 8.206], [1.514, 4.792, 8.812], [-3.032, 10.949, 8.849], [-1.56, 4.793, 8.866], [-4.516, 4.806, 8.871], [0.038, 9.049, 9.479], [-3.05, 9.085, 9.484], [-1.504, 2.907, 9.544], [1.516, 2.919, 9.556], [-0.043, 7.157, 9.72], [1.521, 6.219, 9.945], [-3.085, 7.218, 9.991], [-1.558, 6.217, 10.051], [3.128, 7.108, 10.066], [-6.1, 7.17, 10.098], [-4.572, 6.169, 10.116], [-2.993, 12.167, 10.261], [-1.494, 9.398, 10.619], [-4.586, 9.49, 10.734], [-0.011, 3.454, 10.771], [-2.976, 2.923, 10.785], [-4.486, 5.34, 11.806], [-1.563, 5.644, 11.82], [1.232, 5.991, 11.793], [-2.871, 11.236, 11.867], [0.052, 4.492, 12.278], [-1.284, 10.085, 12.332], [1.433, 7.953, 12.387], [-4.416, 10.111, 12.498], [-0.139, 8.658, 12.696], [-3.059, 5.661, 13.009], [1.469, 3.652, 13.125], [-2.948, 8.277, 13.973], [-1.794, 3.508, 14.165], [3.392, 6.272, 14.309], [-5.149, 4.954, 15.091], [0.509, 6.947, 15.14], [1.368, 2.982, 15.617], [-0.565, 4.643, 16.385], [-1.416, 8.459, 16.429], [-7.061, 6.419, 16.434], [-3.299, 3.505, 16.577], [-4.261, 7.467, 16.309], [2.244, 5.55, 16.789], [-1.243, 2.026, 17.722], [-2.435, 6.038, 17.794], [-3.365, 10.004, 17.598], [0.708, 4.826, 18.926], [-0.182, 9.104, 18.958], [-5.675, 7.137, 18.776], [-1.052, 6.42, 20.236], [-2.076, 10.86, 19.953], [0.015, 2.293, 20.327], [-3.844, 5.675, 20.209], [-4.797, 9.606, 20.004], [1.745, 7.386, 19.856], [-2.074, 3.819, 21.257], [-2.784, 8.251, 21.221], [3.525, 5.962, 21.372], [0.492, 7.044, 22.419], [-5.304, 4.837, 22.459], [1.514, 3.105, 22.517], [-1.447, 8.399, 23.771], [-7.095, 6.686, 23.518], [-0.599, 4.548, 23.499], [-4.26, 7.321, 23.326], [2.266, 5.59, 23.928], [-3.361, 3.434, 23.826]]}, "structure_relaxed_in_r2scan": {"lattice_angstrom": [[4.557, 6.128, 0.0], [-7.596, 6.128, 0.0], [1.402, 1.786, 40.227]], "species": ["Sb", "Sb", "Sb", "Sb", "Sb", "Sb", "Ga", "Ti", "Ti", "O", "Ti", "Ti", "Ti", "Ti", "O", "O", "O", "O", "O", "O", "O", "O", "Ga", "Ga", "Ga", "Ga", "O", "O", "O", "O", "Ga", "Ga", "Ga", "Ga", "O", "O", "O", "O", "O", "O", "O", "O", "Ga", "Ga", "Ga", "Ga", "O", "O", "O", "O", "Ga", "Ga", "Ga", "Ga", "O", "O", "O", "O", "O", "O", "O", "O", "Ga", "Ga", "Ga", "Ga", "O", "O", "O", "O", "Ga", "Ga", "Ga", "Ga", "O", "O", "O", "O", "O", "O", "O", "O", "Ga", "Ga", "Ga", "Ga", "O", "O", "O", "O", "Ga", "Ga", "Ga", "Ga", "O", "O", "O", "O", "O", "O", "O", "O", "Ga", "Ga", "Ga", "Ga", "O", "O", "O", "O", "Ga", "Ga", "Ga", "Ga", "O", "O", "O", "O", "O", "O", "O", "O", "Ga", "Ga", "Ga", "Ga", "O", "O", "O", "O", "Ga", "Ga", "Ga", "Ga", "O", "O", "O", "O", "O", "O", "O", "O", "Ga", "Ga", "Ga", "Ga", "O", "O", "O", "O", "Ga", "Ga", "Ga", "Ga", "O", "O", "O", "O", "O", "O", "O", "O", "Ga", "Ga", "Ga", "Ga", "O", "Ga", "O", "Ga", "O", "O", "Ga", "Ga", "O", "O", "O", "O", "O", "O", "O", "O", "Ti", "Ti", "Ti", "Ti", "O", "Ti", "O", "Sb", "Sb", "Sb", "Sb", "Sb", "Sb", "Ti", "Ti", "Ti", "Ti", "Ti", "Ti", "Sb", "Sb", "Sb", "Sb", "Sb", "Sb", "Ti", "Ti", "Ti", "Ti", "Ti", "Ti", "Sb", "Sb", "Sb", "Sb", "Sb", "Sb", "Ti", "Ti", "Ti", "Ti", "Ti", "Ti"], "cartesian_positions_angstrom": [[-3.823, 4.222, -15.256], [-4.621, 8.384, -15.352], [1.664, 5.962, -15.167], [-7.129, 5.621, -14.499], [-0.682, 2.978, -14.233], [-1.567, 6.99, -14.078], [0.896, 8.214, -13.497], [3.17, 4.206, -13.125], [-6.05, 7.871, -13.08], [-4.662, 6.586, -12.758], [3.042, 6.808, -12.656], [0.14, 5.225, -12.583], [-3.156, 5.485, -12.3], [-6.039, 5.23, -12.142], [1.592, 3.558, -12.0], [-3.044, 10.159, -11.734], [-1.574, 4.369, -11.736], [-4.504, 4.123, -11.703], [3.071, 6.401, -10.79], [0.09, 6.114, -10.755], [-6.134, 6.262, -10.568], [-3.049, 6.28, -10.608], [-1.522, 3.426, -10.178], [1.534, 3.347, -10.13], [-3.031, 9.42, -10.054], [0.02, 9.453, -10.048], [-0.016, 2.41, -9.907], [1.552, 8.499, -9.894], [-1.488, 8.437, -9.904], [-4.566, 8.462, -9.84], [1.542, 6.577, -9.609], [-1.435, 6.517, -9.608], [-0.045, 0.493, -9.484], [-4.56, 6.587, -9.43], [1.572, 4.7, -8.856], [-3.05, 10.808, -8.79], [-4.571, 4.683, -8.766], [-1.511, 4.7, -8.786], [0.029, 6.744, -8.148], [3.047, 6.753, -8.124], [-6.095, 6.756, -8.063], [-3.056, 6.746, -8.073], [3.043, 4.853, -7.424], [-1.526, 10.988, -7.394], [-0.002, 4.871, -7.427], [-3.032, 4.876, -7.401], [0.004, 2.956, -7.118], [-3.041, 2.95, -7.105], [-1.519, 9.065, -7.107], [-4.557, 9.075, -7.091], [-1.518, 1.966, -6.814], [0.002, 8.069, -6.818], [-6.078, 8.097, -6.78], [-3.039, 8.078, -6.789], [-3.046, 11.347, -6.254], [-4.559, 5.217, -6.247], [1.519, 5.212, -6.273], [-1.51, 5.229, -6.252], [0.001, 7.621, -5.035], [-1.518, 1.499, -5.036], [-3.038, 7.621, -5.017], [-6.079, 7.621, -5.015], [-3.038, 10.878, -4.484], [-4.557, 4.751, -4.484], [1.519, 4.751, -4.484], [-1.519, 4.751, -4.484], [0.0, 3.757, -4.196], [-4.557, 9.885, -4.196], [-3.038, 3.757, -4.196], [-1.519, 9.885, -4.196], [0.0, 1.848, -3.866], [-4.557, 7.976, -3.866], [1.519, 7.976, -3.866], [-1.519, 7.976, -3.866], [-3.038, 12.213, -3.178], [-4.557, 6.085, -3.178], [1.519, 6.085, -3.178], [-1.519, 6.085, -3.178], [0.0, 8.141, -2.462], [-1.519, 2.013, -2.462], [-3.038, 8.141, -2.462], [-6.076, 8.141, -2.462], [0.0, 6.251, -1.775], [3.038, 6.251, -1.775], [-3.038, 6.251, -1.775], [-6.076, 6.251, -1.775], [0.0, 4.341, -1.445], [3.038, 4.341, -1.445], [-3.038, 4.341, -1.445], [-1.519, 10.469, -1.445], [0.0, 9.476, -1.156], [-1.519, 3.348, -1.156], [-3.038, 9.476, -1.156], [1.519, 3.348, -1.156], [0.0, 0.476, -0.616], [-4.557, 6.604, -0.616], [1.519, 6.604, -0.616], [-1.519, 6.604, -0.616], [0.0, 9.008, 0.616], [-1.519, 2.88, 0.616], [-3.038, 9.008, 0.616], [1.519, 2.88, 0.616], [0.0, 0.008, 1.156], [-4.557, 6.136, 1.156], [1.519, 6.136, 1.156], [-1.519, 6.136, 1.156], [0.0, 5.143, 1.445], [3.038, 5.143, 1.445], [-3.038, 5.143, 1.445], [-6.076, 5.143, 1.445], [0.0, 3.233, 1.775], [-4.557, 9.361, 1.775], [-3.038, 3.233, 1.775], [-1.519, 9.361, 1.775], [0.0, 1.343, 2.462], [-4.557, 7.471, 2.462], [1.519, 7.471, 2.462], [-1.519, 7.471, 2.462], [0.0, 9.527, 3.178], [-1.519, 3.399, 3.178], [-3.038, 9.527, 3.178], [1.519, 3.399, 3.178], [0.0, 7.636, 3.866], [-1.519, 1.509, 3.866], [-3.038, 7.636, 3.866], [-6.076, 7.636, 3.866], [0.0, 5.727, 4.196], [3.038, 5.727, 4.196], [-3.038, 5.727, 4.196], [-6.076, 5.727, 4.196], [-4.557, 4.734, 4.484], [-1.519, 4.734, 4.484], [-3.038, 10.861, 4.484], [1.519, 4.734, 4.484], [0.0, 1.849, 5.045], [-4.557, 7.984, 5.029], [1.52, 8.004, 5.015], [-1.52, 7.997, 5.016], [-4.552, 4.283, 6.259], [-1.519, 4.256, 6.263], [-3.043, 10.408, 6.251], [1.519, 4.248, 6.253], [1.51, 7.54, 6.782], [-1.517, 7.538, 6.792], [-4.551, 7.536, 6.808], [0.001, 1.4, 6.831], [-0.002, 6.518, 7.022], [-3.032, 6.54, 7.104], [3.025, 6.55, 7.115], [-6.068, 6.546, 7.137], [-0.004, 4.619, 7.406], [3.041, 4.626, 7.404], [-1.518, 10.745, 7.412], [-3.036, 4.622, 7.426], [-1.534, 8.886, 8.061], [-3.021, 2.721, 8.113], [-4.578, 8.872, 8.116], [-0.0, 2.743, 8.15], [1.516, 4.8, 8.771], [-3.025, 10.933, 8.787], [-1.569, 4.773, 8.836], [-4.521, 4.786, 8.828], [0.033, 9.022, 9.533], [-3.035, 9.078, 9.512], [-1.507, 2.891, 9.568], [1.52, 2.917, 9.556], [-0.072, 7.111, 9.639], [1.517, 6.239, 9.923], [-3.083, 7.187, 9.894], [-1.569, 6.183, 10.082], [3.147, 7.079, 9.925], [-6.097, 7.155, 9.995], [-4.572, 6.156, 10.095], [-2.982, 12.157, 10.217], [-1.487, 9.376, 10.598], [-4.573, 9.48, 10.677], [-0.005, 3.432, 10.708], [-2.993, 2.832, 10.773], [-4.536, 5.354, 11.758], [-1.616, 5.577, 11.82], [1.248, 5.989, 11.74], [-2.869, 11.239, 11.801], [0.04, 4.492, 12.24], [-1.289, 10.088, 12.391], [1.392, 7.891, 12.493], [-4.393, 10.14, 12.47], [-0.172, 8.628, 12.693], [-3.174, 5.607, 13.049], [1.466, 3.707, 13.024], [-3.07, 8.233, 13.944], [-1.742, 3.472, 14.179], [3.435, 6.167, 14.348], [-5.168, 4.896, 15.085], [0.46, 6.888, 15.174], [1.38, 2.847, 15.695], [-0.522, 4.483, 16.47], [-1.492, 8.429, 16.378], [-7.074, 6.349, 16.503], [-3.299, 3.431, 16.511], [-4.272, 7.344, 16.325], [2.244, 5.47, 16.746], [-1.348, 1.895, 17.738], [-2.408, 5.955, 17.701], [-3.387, 9.93, 17.677], [0.805, 4.777, 18.965], [-0.156, 8.987, 18.861], [-5.669, 6.99, 18.846], [-1.015, 6.401, 20.079], [-2.01, 10.607, 20.076], [-0.011, 2.232, 20.202], [-3.798, 5.437, 20.073], [-4.798, 9.501, 20.106], [1.736, 7.384, 20.034], [-1.97, 3.814, 21.285], [-2.835, 8.026, 21.218], [3.6, 5.871, 21.31], [0.372, 6.865, 22.463], [-5.133, 4.929, 22.48], [1.386, 2.924, 22.475], [-1.468, 8.504, 23.634], [-7.105, 6.504, 23.558], [-0.613, 4.331, 23.678], [-4.222, 7.534, 23.531], [2.256, 5.363, 23.759], [-3.324, 3.262, 23.73]]}}], "notes_on_the_results": {"notes": ["in cells 1, 2, 3 and 4 one or more of the contact's atoms have at least four O neighbours, as in their oxide, which the mixed layer's thickness can miss; the barrier is that of this reacted interface", "in cells 1, 2, 3 and 4 the two interfaces together hold much more O than the semiconductor's formula gives, as the search could add and remove atoms; a real contact with less O to draw on could have another barrier", "at electron barriers under 0.31 eV the Fermi level is inside r²SCAN's own conduction band, whose electrons may hold the barrier up", "a negative interface energy may mean that the two crystals gain by reacting, or may come from where a free chemical potential was put in its range. The barrier is that of the arrangements found, and another search could give a different one", "the search could add or remove atoms at the chemical potentials given, as if from a reservoir, and the interface energy includes what that gained; had the two crystals been their only source, with pure elements left over, the same cells would give 0.22 J/m², or less if those elements reacted in turn", "the valence edge is the highest level on the k-mesh, without spin–orbit coupling, so the gap and the hole barrier may be a little over this method's converged values"]}, "run_times": ["structure search with the learned potential PET-MAD, 5 runs (161 to 225 atoms): 674 to 1,139 s each on 16 vCPUs (AMD EPYC).", "r²SCAN relaxation, 4 runs (163 to 225 atoms): 199 to 1,583 s each on 16 vCPUs (Intel Xeon).", "r²SCAN single point (223 atoms): 1,290 s on 16 vCPUs (Intel Xeon).", "r²SCAN single point, 2 runs (223 to 225 atoms): 264 to 300 s each on 60 vCPUs (Intel Xeon).", "r²SCAN single point (163 atoms): 206 s on 16 vCPUs (Intel Xeon)."]}